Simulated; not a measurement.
{"material": "Pm-3m ScPt(110) on Pbcn Mo₂C(010)", "family": "joints between two conductors", "design": {"substrate": "Mo2C", "film": "ScPt", "fit": 1}, "method": "One abrupt interface between two stoichiometric slabs in vacuum, at 0 K, with the film strained to the substrate. Indices are on the axes of each space group's standard setting. Each crystal was relaxed beforehand in r²SCAN+rVV10 in VASP. The learned potential PET-MAD ranked its faces and endings, and with D3 chose the arrangement, and but for magnetic metals and some other magnets set the film's thinning and inner displacements and each slab's far face, which DFT holds as they are. r²SCAN+rVV10 in our DFT code (PAW, 480 eV, dipole correction) relaxed up to 6 Å on each side of the interface, and the same atoms of each slab alone, for up to three pairs of endings. The values are those of the pair with the highest work of separation less the cost of its two cuts, which is the potential's less what the bare slabs gain in DFT.", "check_against_measurements": {"summary": "The works were compared with published values for 30 pairs. The 6 pairs of solid elements, whose values rest on estimated surface energies, were 0.27 J/m² off (root mean square), but the 24 of a metal on a carbide, nitride or boride, mostly measured as liquid drops and then raised by 28% (the median by which the solid metals' calculated surface energies exceed their liquids' measured surface tensions), were 1.3 J/m² too high on average, and their differences hardly beat predicting none (1.15 against 1.26 J/m²). The work functions of 41 faces, nearly all of elements, were 0.31 eV off, and 0.11 eV too low on average. Works between other compounds, and the distance, are unchecked. About a fifth of the library was added after this comparison: most of its magnets, ordered alloys and semimetals, every crystal of over 24 atoms, and those with Pr, Nd or a noble gas.", "properties": {"work of separation": {"bar": "missed, with an error in a change of 1.18 J/m², against a bar of 0.45 and 1.44 for predicting no change", "least_change_taken_as_resolved": "1.45 J/m²"}, "contact potential": {"bar": "missed, with an error in a change of 0.41 eV, against a bar of 0.30 and 0.82 for predicting no change", "least_change_taken_as_resolved": "0.45 eV"}}}, "warnings": ["Nothing tests how far the two crystals would react in time, or whether this interface could be grown. Other faces, endings or oxygen contents can give very different values."], "substrate": {"formula": "Mo2C", "space_group": "Pbcn", "lattice_lengths_A": [4.721, 6.046, 5.207], "face": "(010)", "cells_in_the_ending": 1, "outer_planes_before_relaxing": "Mo₂C, Mo₂C at 1.5 Å", "on_the_relaxed_bare_face": "each element's outermost atom lies at a depth of 0.0 Å for C and 0.3 Å for Mo", "bare_work_function_eV": 4.19}, "film": {"formula": "ScPt", "space_group": "Pm-3m", "lattice_lengths_A": [3.282, 3.282, 3.282], "face": "(110)", "cells_in_the_ending": 1, "outer_planes_before_relaxing": "ScPt, ScPt at 2.3 Å", "on_the_relaxed_bare_face": "each element's outermost atom lies at a depth of 0.0 Å for Sc and 0.2 Å for Pt", "note": "The lattice lengths are the unstrained crystal's, and the bare levels the strained film's.", "bare_work_function_eV": 3.72}, "fit": "5 cells of ScPt(110) on 3 of Mo₂C(010), with [1-10] along [100], in 73.7 Å² and 122 atoms; the film is strained by +1.7% and −4.8% in the plane and +2.2% along its normal", "values": {"work_of_separation_J_per_m2": 3.39, "shortest_distance_across_A": 2.18, "contact_potential_eV": -0.46}, "standard_errors": {"work_of_separation_J_per_m2": 0.02, "contact_potential_eV": 0.11, "shortest_distance_across_A": 0.01}, "definitions": {"work_of_separation_J_per_m2": "The energy to part the interface into two relaxed slabs, with the film still strained.", "shortest_distance_across_A": "The shortest distance between an atom of the substrate and one of the film.", "contact_potential_eV": "The film's work function less the substrate's, on the bare faces that join.", "standard_errors": "Rough allowances for tied endings, a field in a slab, charge in r²SCAN's bands or a semimetal's gap on the k-mesh. They aren't statistical, and leave out the method's own error."}, "search": ["the learned potential PET-MAD, with D3's dispersion, relaxed 32 placings of 2 pairs of endings, and has a work of separation of 3.52 J/m² for this one", "Mo₂C ends, before relaxing and in one cell of its face, in Mo₂C, Mo₂C at 1.5 Å", "ScPt ends, before relaxing and in one cell of its face, in ScPt, ScPt at 2.3 Å"], "other_endings": ["in the same DFT with Mo₂C ending in another arrangement of the same planes, which ranks 0.06 J/m² behind: contact potential −0.69 eV and work of separation 3.35 J/m², with a bare work function of 4.41 eV for Mo₂C and Sc–C nearest across (its joined cell's furthest atom, of Pt, moved 0.59 Å)", "another pair of endings ties with the first, in this ranking or in the potential's alone, so its values could have come first"], "bonding": "shortest distance across 2.18 Å (Sc–C, the film's atom first); contacts within 1.17 times their covalent radii and 0.7 Å of both atoms' shortest: Sc–C 5.4 per nm² at 2.18–2.55 Å, Sc–Mo 8.1 per nm² at 2.71–3.22 Å, Pt–Mo 12.2 per nm² at 2.73–3.37 Å", "structure": {"cell_A": [[4.721, 0.0, 0.0], [0.0, 15.622, 0.0], [0.0, 0.0, 35.84]], "symbols": "C Mo Mo Mo Mo C C Mo Mo Mo Mo C C Mo Mo Mo Mo C C Mo Mo Mo Mo C C Mo Mo Mo Mo C C Mo Mo Mo Mo C C Mo Mo Mo Mo C C Mo Mo Mo Mo C C Mo Mo Mo Mo C C Mo Mo Mo Mo C C Mo Mo Mo Mo C C Mo Mo Mo Mo C Sc Pt Sc Pt Sc Pt Sc Pt Sc Pt Sc Pt Sc Pt Sc Pt Sc Pt Sc Pt Sc Pt Sc Pt Sc Pt Sc Pt Sc Pt Sc Pt Sc Pt Sc Pt Sc Pt Sc Pt Sc Pt Sc Pt Sc Pt Sc Pt Sc Pt", "substrate_atoms": 72, "positions_from_the_learned_potential_A": [[2.36, 3.9, 6.83], [3.61, 0.24, 7.17], [1.11, 2.35, 7.17], [1.1, 4.79, 8.38], [3.62, 3.01, 8.38], [2.36, 1.3, 8.36], [0.0, 3.9, 9.96], [1.21, 2.18, 9.96], [3.51, 0.42, 9.96], [3.51, 3.02, 11.42], [1.21, 4.79, 11.42], [4.72, 1.3, 11.42], [2.36, 3.91, 12.95], [3.57, 0.41, 12.98], [1.15, 2.19, 12.98], [1.14, 4.78, 14.42], [3.59, 3.03, 14.39], [2.36, 1.3, 14.42], [0.01, 3.91, 16.04], [1.23, 2.21, 15.95], [3.49, 0.39, 15.94], [3.47, 2.85, 17.29], [1.24, 4.96, 17.36], [0.03, 1.31, 17.43], [2.36, 9.11, 6.83], [3.61, 5.45, 7.17], [1.11, 7.56, 7.17], [1.1, 10.0, 8.38], [3.62, 8.22, 8.38], [2.36, 6.5, 8.36], [0.0, 9.11, 9.96], [1.21, 7.38, 9.96], [3.51, 5.63, 9.96], [3.51, 8.22, 11.42], [1.21, 10.0, 11.42], [4.72, 6.51, 11.42], [2.36, 9.12, 12.95], [3.57, 5.62, 12.99], [1.15, 7.4, 12.98], [1.15, 10.0, 14.42], [3.58, 8.24, 14.4], [2.35, 6.51, 14.43], [0.02, 9.12, 16.02], [1.21, 7.41, 15.96], [3.49, 5.6, 15.97], [3.43, 8.09, 17.25], [1.33, 10.13, 17.3], [4.68, 6.5, 17.46], [2.36, 14.31, 6.83], [3.61, 10.65, 7.17], [1.11, 12.77, 7.17], [1.1, 15.21, 8.38], [3.62, 13.42, 8.38], [2.36, 11.71, 8.36], [0.0, 14.32, 9.96], [1.21, 12.59, 9.96], [3.51, 10.84, 9.96], [3.51, 13.43, 11.42], [1.21, 15.21, 11.42], [4.72, 11.72, 11.42], [2.36, 14.31, 12.96], [3.58, 10.84, 12.99], [1.15, 12.59, 12.99], [1.14, 15.19, 14.4], [3.57, 13.43, 14.42], [2.36, 11.72, 14.47], [4.71, 14.31, 16.03], [1.2, 12.61, 16.01], [3.52, 10.83, 16.02], [3.39, 13.3, 17.3], [1.27, 15.35, 17.28], [0.02, 11.73, 17.59], [4.46, 4.01, 29.01], [2.09, 5.57, 28.78], [2.1, 4.0, 26.62], [4.46, 5.57, 26.69], [4.46, 4.0, 24.29], [2.1, 5.57, 24.29], [2.24, 3.99, 21.99], [4.59, 5.62, 22.01], [4.54, 4.04, 19.74], [2.36, 5.56, 19.83], [4.46, 7.13, 29.01], [2.09, 8.69, 28.78], [2.1, 7.13, 26.62], [4.46, 8.69, 26.69], [4.46, 7.13, 24.29], [2.1, 8.69, 24.29], [2.26, 7.17, 21.96], [4.66, 8.74, 21.9], [0.07, 7.14, 19.58], [2.21, 8.76, 19.64], [4.46, 10.26, 29.01], [2.09, 11.82, 28.78], [2.1, 10.25, 26.62], [4.46, 11.82, 26.69], [4.46, 10.25, 24.29], [2.1, 11.82, 24.29], [2.26, 10.24, 21.98], [4.68, 11.81, 21.94], [4.42, 10.31, 19.49], [2.25, 11.77, 19.8], [4.46, 13.38, 29.01], [2.09, 14.94, 28.78], [2.1, 13.38, 26.62], [4.46, 14.94, 26.69], [4.46, 13.38, 24.29], [2.1, 14.94, 24.29], [2.31, 13.37, 21.99], [4.67, 14.91, 21.92], [0.15, 13.31, 19.55], [2.44, 14.76, 19.64], [4.46, 0.88, 29.01], [2.09, 2.44, 28.78], [2.1, 0.88, 26.62], [4.46, 2.44, 26.69], [4.46, 0.88, 24.29], [2.1, 2.44, 24.29], [2.27, 0.86, 21.87], [4.71, 2.39, 21.96], [4.46, 0.89, 19.55], [2.1, 2.62, 19.68]], "relaxed_positions_A": [[2.36, 3.9, 6.83], [3.61, 0.24, 7.17], [1.11, 2.35, 7.17], [1.1, 4.79, 8.38], [3.62, 3.01, 8.38], [2.36, 1.3, 8.36], [0.0, 3.9, 9.96], [1.21, 2.18, 9.96], [3.51, 0.42, 9.96], [3.51, 3.02, 11.42], [1.21, 4.79, 11.42], [4.72, 1.3, 11.42], [2.36, 3.91, 12.97], [3.56, 0.41, 12.96], [1.16, 2.18, 12.96], [1.12, 4.78, 14.42], [3.6, 3.03, 14.4], [2.36, 1.3, 14.45], [0.01, 3.9, 16.04], [1.24, 2.21, 15.99], [3.49, 0.39, 15.98], [3.48, 2.86, 17.31], [1.24, 4.93, 17.37], [0.02, 1.29, 17.45], [2.36, 9.11, 6.83], [3.61, 5.45, 7.17], [1.11, 7.56, 7.17], [1.1, 10.0, 8.38], [3.62, 8.22, 8.38], [2.36, 6.5, 8.36], [0.0, 9.11, 9.96], [1.21, 7.38, 9.96], [3.51, 5.63, 9.96], [3.51, 8.22, 11.42], [1.21, 10.0, 11.42], [4.72, 6.51, 11.42], [2.36, 9.11, 12.97], [3.56, 5.63, 12.97], [1.16, 7.39, 12.97], [1.13, 9.98, 14.42], [3.59, 8.23, 14.41], [2.36, 6.5, 14.46], [0.02, 9.11, 16.03], [1.21, 7.4, 15.99], [3.48, 5.59, 16.01], [3.43, 8.11, 17.27], [1.31, 10.12, 17.3], [4.67, 6.49, 17.49], [2.36, 14.31, 6.83], [3.61, 10.65, 7.17], [1.11, 12.77, 7.17], [1.1, 15.21, 8.38], [3.62, 13.42, 8.38], [2.36, 11.71, 8.36], [0.0, 14.32, 9.96], [1.21, 12.59, 9.96], [3.51, 10.84, 9.96], [3.51, 13.43, 11.42], [1.21, 15.21, 11.42], [4.72, 11.72, 11.42], [2.36, 14.31, 12.97], [3.57, 10.83, 12.97], [1.15, 12.59, 12.97], [1.12, 15.19, 14.4], [3.59, 13.44, 14.42], [2.36, 11.71, 14.48], [4.7, 14.31, 16.03], [1.21, 12.6, 16.03], [3.51, 10.82, 16.03], [3.41, 13.31, 17.31], [1.26, 15.31, 17.28], [0.02, 11.74, 17.61], [4.65, 4.04, 29.06], [2.29, 5.6, 28.84], [2.3, 4.03, 26.67], [4.65, 5.6, 26.74], [4.66, 4.03, 24.34], [2.3, 5.6, 24.34], [2.26, 4.03, 22.0], [4.59, 5.65, 22.03], [4.56, 4.07, 19.74], [2.4, 5.6, 19.82], [4.65, 7.16, 29.06], [2.29, 8.72, 28.84], [2.3, 7.16, 26.67], [4.65, 8.72, 26.74], [4.66, 7.16, 24.34], [2.3, 8.72, 24.34], [2.29, 7.2, 21.98], [4.65, 8.77, 21.92], [0.07, 7.17, 19.61], [2.2, 8.79, 19.66], [4.65, 10.29, 29.06], [2.29, 11.85, 28.84], [2.3, 10.28, 26.67], [4.65, 11.85, 26.74], [4.66, 10.28, 24.34], [2.3, 11.85, 24.34], [2.25, 10.28, 21.98], [4.66, 11.83, 21.98], [4.42, 10.32, 19.52], [2.26, 11.81, 19.74], [4.65, 13.41, 29.06], [2.29, 14.97, 28.84], [2.3, 13.41, 26.67], [4.65, 14.97, 26.74], [4.66, 13.41, 24.34], [2.3, 14.97, 24.34], [2.34, 13.39, 22.0], [4.64, 14.93, 21.95], [0.17, 13.35, 19.59], [2.48, 14.79, 19.66], [4.65, 0.91, 29.06], [2.29, 2.47, 28.84], [2.3, 0.91, 26.67], [4.65, 2.47, 26.74], [4.66, 0.91, 24.34], [2.3, 2.47, 24.34], [2.28, 0.89, 21.89], [4.69, 2.43, 22.0], [4.55, 0.9, 19.59], [2.11, 2.64, 19.69]], "largest_force_eV_per_A": 0.036}, "run_times": ["structure search with the learned potential PET-MAD and D3 (122 atoms): 221 s on 16 vCPUs (Intel Xeon).", "r²SCAN+rVV10 relaxation of a slab in our DFT code, 5 runs (50 to 122 atoms): 28 to 481 s each on 16 vCPUs (AMD EPYC).", "r²SCAN+rVV10 single point of a slab in our DFT code, 5 runs (50 to 122 atoms): 26 to 339 s each on 16 vCPUs (AMD EPYC, Intel Xeon)."]}